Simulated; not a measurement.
{"formula": "ScZr2TiN4", "space_group": "P2/m", "property": "optical response and colour of a metal", "method": {"name": "r²SCAN", "program": "dft", "known_error": "In our tests on 21 metals, its reflectance near 633 nm missed the measured one by 4 percentage points in the median, but by 19 to 28 in copper, TiN and AuAl₂, and in an earlier test by 38 in VN."}, "notes": ["The spectrum is that of independent particles, without local fields or spin–orbit coupling. The free electrons' damping isn't calculated, but taken as 0.1 eV. The transitions between bands are smeared by 0.1 eV, and their lifetimes, which would smooth peaks and dips, are left out.", "A reflectance is a flat surface's at normal incidence, and the colour is that of its mirror reflection in daylight. They and ε are means over polarisations. The film is free-standing and has that mean ε, and the sunlight is AM1.5G. The sphere is far smaller than the wavelength, and a value for a range is a mean over photon energy. The dip is the lowest clear local minimum from 390 to 750 nm, and its place is only rough.", "The lowest plasmon is taken as the first energy at which ε₁ rises through zero with an ε₂ under 2, or under 5 if that zero is sharp. The strongest peak of energy loss can lie far higher."], "structure": {"cell": {"a": 5.472, "b": 3.173, "c": 5.494, "beta": 109.5}, "sites": [["Sc", "1a", 0, 0, 0], ["Zr", "1e", 0.5, 0.5, 0], ["Zr", "1g", 0.5, 0, 0.5], ["Ti", "1f", 0, 0.5, 0.5], ["N", "2m", 0.2394, 0, 0.7424], ["N", "2n", 0.2438, 0.5, 0.2526]], "relaxed_in": "r²SCAN", "starting_structure": "a calculated one from the Alexandria database"}, "values": {"unscreened_plasma_energy_of_free_electrons_eV": 6.38, "least_unscreened_plasma_energy_over_polarisations_eV": 6.03, "polarisation_of_plasmon_and_onset": "none, as they are those of the mean ε", "lowest_plasmon_eV": 2.64, "interband_onset_eV": null, "width_of_clear_window_above_plasmon_eV": 0.0, "reflectance_percent": {"450 nm": 14, "550 nm": 70, "633 nm": 84, "650 nm": 85}, "permittivity_at_633_nm": {"ε1": -7.6, "ε2": 2.2}, "dip_in_reflectance": {"wavelength_nm": 420, "reflectance_percent": 11}, "interband_ε2": {"0.5 eV": 50, "0.75 eV": 16, "1 eV": 6.9, "1.25 eV": 3.8, "1.5 eV": 2.6, "2 eV": 1.6, "3 eV": 2.0, "5 eV": 6.8}, "plasmonic_quality_−ε1/ε2_at_633_nm": 3.5, "colour_CIELAB": {"L*": 86, "a*": -3, "b*": 62, "C*": 62}, "sunlight_absorbed_by_an_opaque_piece_percent": 26, "daylight_through_a_10_nm_film_percent": 77, "width_of_hyperbolic_range_eV": 0.0, "absorption_of_a_small_sphere_in_water_um2_per_um3": {"400 to 700 nm": 48, "700 to 1350 nm": 2.3}, "mean_interband_ε2_from_800_to_2500_nm": 12}, "ground_state": {"method": "r²SCAN", "program": "dft", "energy_above_hull_meV_per_atom": 49, "magnetic_order": "none"}, "notes_on_the_results": {"notes": ["The free electrons' plasma energy is 6.38 eV (6.6 at 3° from a, 6.5 along b and 6.0 nearly perpendicular to the ab plane). With the transitions between bands, the lowest plasmon lies at 2.64 eV, where the mean ε₁ rises through zero and ε₂, with the free electrons' part, is 1.9.", "The mean ε₂ of the transitions between bands is already over 1 at 0.3 eV, the lowest energy that is looked at, so no onset is given. It is over 1 at the plasmon, so no clear window, in which it would stay under 1, opens there.", "At 633 nm, depending on the polarisation, the reflectance runs from 83 to 86%, a contrast of 3 points.", "Between 0.5 and 5 eV, a small sphere of it in water absorbs with its most prominent peak at 2.27 eV, where its cross-section for each volume is 136 μm² per μm³ and ε is −3.3 + 1.4i for the polarisation that absorbs most. The sphere's plasmon needs ε₁ near −3.5 and a small ε₂.", "From 2.61 eV to 2.69 eV, ε₁ is negative for one polarisation and positive for another. But to count as hyperbolic it has to be larger in size than ε₂ in both, and no such range is 0.05 eV wide. Within that stretch it comes nearest at 2.65 eV, where ε is −0.34 + 1.8i along c and 0.30 + 1.7i perpendicular to the bc plane."]}, "run_times": {"this_property": ["r²SCAN single point with independent-particle optics (8 atoms, 686 k-points, 85 bands, k·p interpolation between the k-points): 1.9 min on 4 vCPUs (AMD EPYC)."]}}